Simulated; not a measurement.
{"formula": "LaCoSeO6", "space_group": "P312", "property": "relaxed structure and formation energy", "method": {"name": "r²SCAN+U (U = 2.3 eV on Co)", "program": "dft", "known_error": "On oxides and halides with a U in our tests, it missed measured formation enthalpies by 0.03 eV per atom and volumes by 1% on average. Its competing phases and elements may have used any of our builds. Put on one zero, their energies agreed within 0.13 meV per atom in nine of ten, but about one magnetic run in fifty ended in another state."}, "notes": ["A learned potential took the relaxation's first steps, and DFT finished it. No distortion of lower symmetry was looked for, except any that an order of spins or orbitals brings, so the crystal may be unstable against one.", "The hull is built from a list of measured and predicted phases of these elements, in the same method. Most of those were relaxed by a learned potential and then loosely by DFT, which in a few left the potential's cell as it was.", "The energies of the metals with a U, and of O₂, F₂ and Cl₂, each have a shift that is fitted to measured formation enthalpies.", "Our list of phases has no other structure of this formula, so none was compared.", "In a compound of low-spin Fe, Co or Ni without moments, the gap in r²SCAN+U can be too wide as well as too narrow."], "structure": {"cell": {"a": 4.898, "c": 5.225}, "sites": [["La", "1a", 0, 0, 0], ["Co", "1d", "1/3", "2/3", 0.5], ["Se", "1f", "2/3", "1/3", 0.5], ["O", "6l", 0.383, 0.0144, 0.6968]], "relaxed_in": "r²SCAN+U (U = 2.3 eV on Co)", "before_relaxation": {"source": "a guess, made by putting other elements into another crystal's structure, and relaxing or resizing it with learned potentials", "space_group": "P312", "cell": {"a": 4.897, "c": 5.204}, "sites": [["La", "1a", 0, 0, 0], ["Co", "1d", "1/3", "2/3", 0.5], ["Se", "1f", "2/3", "1/3", 0.5], ["O", "6l", 0.3835, 0.0124, 0.6979]]}}, "values": {"formation_energy_eV_per_atom": -1.842, "energy_above_hull_meV_per_atom": 38, "band_gap_eV": 2.97, "gap_is_direct": true, "least_direct_gap_eV": 2.97, "density_g_per_cm3": 5.7, "volume_Å3_per_atom": 12.06, "magnetic_order": "none", "dimensions_of_bonding": 3, "is_polar": false, "nearest_neighbours_Å": {"Se–O": 1.8, "Co–O": 1.9, "La–O": 2.43}, "neighbours": {"La": "6 O at 2.43 Å [LaO₆ octahedron, angles 82 to 100°]", "Co": "6 O at 1.90 Å [CoO₆ octahedron, angles 78 to 96°]", "Se": "6 O at 1.80 Å [SeO₆ octahedron, angles 83 to 96°]", "O": "1 Se at 1.80 Å, 1 Co at 1.90 Å (Se–O–Co 100°) and 1 La at 2.43 Å"}, "shortest_distances_of_other_pairs_Å": {"La–Co": 3.85}, "lowest_mixture_of_other_formulas": [{"formula": "La2(SeO4)3", "space_group": "C2/c", "share_of_atoms": 0.472, "formation_energy_eV_per_atom": -1.846, "structure_is_by_analogy": true}, {"formula": "Co3O4", "space_group": "Fd-3m", "share_of_atoms": 0.259, "formation_energy_eV_per_atom": -1.309, "structure_is_from": "the Materials Project"}, {"formula": "La2O2(SeO4)", "space_group": "C2/c", "share_of_atoms": 0.25, "formation_energy_eV_per_atom": -2.676, "structure_is_by_analogy": true}, {"formula": "O2", "share_of_atoms": 0.018}], "energy_above_that_mixture_meV_per_atom": 38}, "notes_on_the_results": {"notes": ["Through its 6 O, La shares corners with 6 Co and 6 Se. Through its 6 O, Co shares edges with 3 Se, and corners with 6 La. Through its 6 O, Se shares edges with 3 Co, and corners with 6 La.", "The formation energy is relative to double hcp La, Co's fitted energy, trigonal Se and O₂'s fitted energy.", "The relaxed crystal is itself among the listed phases, one built by analogy with a form of LaCoTeO₆.", "This is the lowest state found from five collinear starts. With the two compared states relaxed and with the full k-points, this state lies 548 meV per Co below parallel spins. Of the final runs with clear moments, the lowest is antiferromagnetic, with moments of up to 3.0 μB, and lies 536 meV per Co above the ground state.", "Occupations of the d shells' natural orbitals, out of 1 for each spin, with U = 2.3 eV on Co: Co, 0.99 × 3, 0.33 × 2 in both spins.", "A run that starts from free atoms' orbitals, with high parallel spins, ends instead in another insulating state with moments of 3.0 μB. That lies 114 meV per atom above the lowest state that a search of the orbitals finds, with both on a starting guess that a learned potential had relaxed and DFT hadn't.", "The band gap is direct, at a point near k = (0.33, 0.33, 0.08). Here k is in the reciprocal axes of the conventional cell."]}, "run_times": {"relaxation_and_ground_state": ["The learned potential PET-OMat, first guess at the structure, which DFT may not use (9 atoms): 7 s on 4 vCPUs (AMD EPYC).", "r²SCAN+U single point, 9 runs: from 5 s (9 atoms, 4×4×4 k-mesh, light settings) to 35 s (9 atoms, 448 k-points, spin-polarised) on 4 vCPUs (AMD EPYC), summing to 2.6 min.", "r²SCAN+U single point, 3 runs (18 atoms, spin-polarised): from 13 s (96 k-points, light settings) to 23 s (180 k-points) on 16 vCPUs (AMD EPYC), summing to 50 s.", "r²SCAN+U search for the lowest filling of the orbitals, 2 runs (9 atoms, 3×3×3 k-mesh, spin-polarised, light settings): 38 s to 2.2 min each on 4 vCPUs (AMD EPYC).", "r²SCAN+U relaxation, 2 runs (9 atoms): 15 s (96 k-points, 6 steps) and 21 s (81 k-points, spin-polarised, 7 steps) on 4 vCPUs (AMD EPYC).", "r²SCAN+U relaxation (18 atoms, 36 k-points, spin-polarised, 7 steps): 18 s on 16 vCPUs (AMD EPYC).", "r²SCAN+U single point with band energies, 2 runs (9 atoms, 448 k-points): 17 s (bands at 97 k-points) and 18 s (bands at 13 k-points) on 4 vCPUs (AMD EPYC).", "Together these used 45 vCPU-minutes."]}}